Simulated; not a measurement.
{"formula": "Au2Se", "space_group": "Pn-3m", "property": "Mössbauer parameters", "of": {"nucleus": "197Au"}, "method": {"name": "r²SCAN+rVV10", "program": "dft", "known_error": "Those of linear gold(I) were 11 to 38% too small, and those of square-planar gold(III) up to 1.9 mm/s off, most of all where the measured one is near zero."}, "notes": ["Spin–orbit coupling is left out, which can move the gradients at and beside Au. In our tests it moved some heavy elements' by next to nothing, and Bi's in Bi₂Se₃ by over half.", "The remaining notes are on the crystal's structure and ground state.", "The gap in r²SCAN+rVV10 is typically 20 to 30% too narrow, by our tests.", "With spin–orbit coupling a gap in r²SCAN+rVV10 is usually too narrow, so it needn't be nearer the real one than the gap without."], "caution": "The crystal's structure or ground state is in some doubt; see the notes after the results.", "structure": {"origin_choice": 2, "cell": {"a": 5.503}, "sites": [["Au", "4b", 0, 0, 0], ["Se", "2a", 0.25, 0.25, 0.25]], "relaxed_in": "r²SCAN+rVV10", "starting_structure": "a calculated one from the Alexandria database"}, "values": {"sites": {"Au": {"isomer_shift_mm_per_s": null, "quadrupole_splitting_mm_per_s": -5.04, "Vzz_1e21_V_per_m2": -47.5, "asymmetry": 0, "Vzz_axis": "along ⟨111⟩ (towards a neighbouring Se)"}}}, "ground_state": {"method": "r²SCAN+rVV10", "program": "dft", "energy_above_hull_meV_per_atom": 166, "magnetic_order": "none"}, "notes_on_the_results": {"notes": ["The parameters are for atoms at rest. Velocities are for the γ ray of 77.3 keV. The splitting has the sign of eQVzz, for the ground level's tabulated quadrupole moment Q of +547 mb (Stone, IAEA, INDC(NDS)-0833, 2021).", "At Au the isomer shift comes out as +2.40 mm/s.", "By Löwdin's projections in the DFT code, Au's d orbitals hold 9.73 electrons, and dxy + dx²−y² − (dxz + dyz)/2 − dz² is +0.22, with z along the axis of Vzz. These counts move charge from anions to cations, so they compare only between sites with like neighbours, and to about 0.03 electron. A positive imbalance makes Vzz more positive, but uneven p orbitals, which aren't counted, often outweigh it.", "The isomer shift is against a source in Pt, from the density at the nucleus by a straight line that is fitted to the measured shifts of 12 sites. It misses those by nearly a fifth of their range, so the shift isn't given as a value.", "The remaining notes are on the crystal's structure and ground state.", "Another structure of this formula, one built by analogy with a form of Ag₂Se, in space group Pnma, lies 38 meV per atom below the crystal."]}, "run_times": {"this_property": ["r²SCAN+rVV10 single point with electric field gradients (6 atoms, 256 k-points): 4 s on 4 vCPUs (AMD EPYC).", "r²SCAN+rVV10 single point (6 atoms, 256 k-points): 11 s on 4 vCPUs (AMD EPYC).", "Together these used 60 vCPU-seconds."]}}